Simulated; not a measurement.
{"material": "amorphous Nb₇₆Hf₂₄ oxide", "family": "optical oxide films and glasses", "design": {"base": "Nb", "second": "Hf", "second_percent": 24, "third": null, "third_percent": 0, "fourth": null, "fourth_percent": 0}, "nominal_atomic_percent": {"Hf": 7.1, "Nb": 22.49, "O": 70.41}, "method": "One cell of this glass, which learned potentials quenched from the melt and DFT then relaxed. One cell's values scatter about the glass's. Springs kept the hot anions from pairing. So fast a quench leaves more disorder than a real glass has, and the composition may really crystallise or unmix. VASP then calculated the cells in r²SCAN+rVV10 at one k-point, without spin. A cell counts as relaxed if no force is over 0.15 eV/Å. A learned potential proposes how the ions follow a strain or a field, and directions in which it slides are pinned. That can leave one cell's modulus a fifth too high. The moduli are Voigt's averages, an upper bound. Neighbours are counted within 1.32 times the cation's usual distance to its three nearest anions, and their means are over the cations. The mean bond length averages each kind of bond's median. The formation energy is from the elements' crystals and molecules, whose runs had their own cutoff and k-meshes, with no correction. The electrons' responses are plain r²SCAN's. The spectrum is of independent electrons on a finer mesh, with the empty bands raised by HSE06's shift. Tauc's line is fitted where α is 30,000 to 200,000 per cm, and no gap is given where it ends well below the cells' lowest transitions. The index is at 633 nm, from ε∞ in a finite field, with that spectrum's dispersion.", "check_against_measurements": {"summary": "Against measurements on dense films and bulk glasses of oxides and oxynitrides, this method's mean error, and its root-mean-square error in a change, were: density 1% low and 5% (45 cases); Young's modulus 18% low and 21% (29 cases); index 1% high and 3% (34 cases); dielectric constant κ 3% low and 37% (76 cases); Tauc gap 13% low and 23% (31 cases, and 1 with no value). Over amorphous materials of all sorts, they were 1% high and 2% for 50 bond lengths, and 1% high and 13% for 53 coordination numbers. No formation energy or thermal conductivity was compared.", "properties": {"density": {"bar": "met", "least_change_taken_as_resolved": "12%"}, "Young's modulus": {"bar": "missed, with an error in a change of 21% (23% among films), against a bar of 11% and 64% for predicting no change", "least_change_taken_as_resolved": "26%"}, "refractive index": {"bar": "missed, with an error in a change of 4.1% among films, against a bar of 3.5% and 19% for predicting no change", "least_change_taken_as_resolved": "7%"}, "dielectric constant κ": {"bar": "missed, with an error in a change of 37% (45% among films), against a bar of 15% and 90% for predicting no change", "least_change_taken_as_resolved": "57%"}, "Tauc gap": {"bar": "missed, with an error in a change of 23%, against a bar of 9% and 39% for predicting no change", "least_change_taken_as_resolved": "26%"}, "mean bond length": {"bar": "missed, with an error in a change of 2.7% among films, against a bar of 2% and 22% for predicting no change", "least_change_taken_as_resolved": "4%"}, "mean coordination number": {"bar": "missed, with an error in a change of 13% (15% among films), against a bar of 10% and 69% for predicting no change", "least_change_taken_as_resolved": "17%"}}}, "atoms_in_the_cell": {"Hf": 7, "Nb": 22, "O": 69}, "density_g_per_cm3": 5.266, "youngs_modulus_gpa": 82.032, "mean_coordination": 5.759, "mean_bond_length_angstrom": 2.001, "formation_energy_ev_per_atom": -3.027, "static_dielectric_constant": 19.692, "refractive_index": 2.143, "tauc_gap_ev": 4.242, "bulk_modulus_gpa": 67.552, "shear_modulus_gpa": 31.609, "electronic_dielectric_constant": 4.373, "hse06_gap_between_levels_at_gamma_ev": 4.255, "failures": [], "structure_from_the_learned_potential": {"cubic_cell_side_angstrom": 11.174, "positions_angstrom": {"Hf": [[3.869, 8.259, 1.684], [7.11, 3.061, 7.504], [7.685, 9.038, 0.865], [8.666, 10.932, 9.437], [7.824, 6.118, 5.989], [2.689, 7.534, 9.693], [7.712, 9.159, 4.642]], "Nb": [[1.352, 3.167, 9.719], [1.62, 0.624, 3.401], [4.137, 3.184, 4.122], [2.495, 5.655, 6.518], [9.058, 1.646, 4.748], [9.954, 10.422, 2.796], [10.739, 5.705, 10.492], [3.694, 1.994, 6.97], [2.987, 5.143, 1.423], [2.345, 9.736, 6.615], [2.329, 11.086, 0.114], [5.276, 6.055, 8.325], [7.342, 5.442, 0.111], [6.507, 11.132, 6.985], [6.992, 4.278, 3.577], [10.962, 9.076, 9.349], [9.276, 2.732, 9.909], [4.56, 7.085, 4.516], [10.657, 7.91, 5.929], [5.052, 9.766, 10.044], [0.329, 7.245, 2.45], [10.636, 4.103, 7.152]], "O": [[7.609, 1.492, 6.131], [8.713, 7.939, 6.011], [4.549, 6.264, 6.536], [3.354, 6.714, 0.274], [7.834, 7.072, 0.796], [7.934, 3.599, 10.857], [0.385, 11.066, 2.011], [2.177, 10.726, 4.71], [5.307, 10.296, 8.214], [2.86, 6.137, 4.745], [4.691, 7.978, 9.229], [10.07, 2.699, 6.027], [2.779, 0.359, 7.247], [7.988, 10.278, 7.587], [9.584, 1.101, 10.645], [3.864, 3.719, 2.23], [9.827, 9.298, 4.448], [11.116, 6.997, 4.252], [0.412, 4.96, 8.832], [1.947, 9.012, 8.41], [10.63, 6.108, 1.161], [10.755, 0.875, 4.06], [10.692, 3.758, 10.878], [8.744, 10.706, 1.448], [2.861, 0.014, 1.922], [3.246, 9.186, 10.995], [5.447, 1.683, 7.576], [5.615, 4.23, 8.226], [1.868, 8.232, 2.186], [8.06, 5.712, 3.983], [7.251, 4.161, 5.859], [4.022, 0.187, 10.337], [6.918, 6.591, 7.758], [5.854, 5.772, 10.328], [1.669, 1.635, 10.782], [4.236, 6.467, 2.536], [8.491, 2.912, 3.57], [6.395, 7.433, 5.056], [1.561, 5.5, 2.41], [5.586, 8.945, 0.71], [2.124, 4.402, 10.999], [2.651, 2.928, 8.427], [8.352, 0.007, 4.046], [7.424, 8.848, 2.8], [4.424, 8.681, 3.57], [10.476, 7.983, 7.914], [1.145, 4.258, 6.368], [0.554, 9.434, 6.098], [6.188, 10.255, 5.452], [10.485, 10.653, 8.559], [3.559, 8.603, 5.971], [3.103, 5.973, 8.486], [5.814, 2.579, 3.756], [6.748, 4.663, 1.763], [4.077, 1.496, 5.228], [10.294, 8.636, 2.032], [0.908, 10.1, 10.693], [10.988, 2.568, 8.639], [9.825, 5.662, 6.431], [7.87, 1.564, 8.817], [5.26, 4.963, 4.223], [1.196, 6.918, 6.601], [8.812, 3.872, 8.231], [6.946, 10.215, 10.342], [0.706, 7.317, 10.235], [3.601, 3.751, 5.997], [9.343, 9.118, 10.365], [9.009, 5.885, 10.062], [2.272, 2.322, 3.642]]}}, "structure_relaxed_by_dft": {"cubic_cell_side_angstrom": 11.151, "positions_angstrom": {"Hf": [[3.846, 8.288, 1.704], [7.096, 3.046, 7.465], [7.646, 9.048, 0.831], [8.611, 10.904, 9.366], [7.813, 6.125, 6.015], [2.655, 7.516, 9.673], [7.719, 9.151, 4.612]], "Nb": [[1.361, 3.14, 9.764], [1.663, 0.605, 3.4], [4.158, 3.185, 4.104], [2.514, 5.63, 6.508], [9.076, 1.626, 4.748], [9.98, 10.385, 2.747], [10.726, 5.675, 10.485], [3.673, 2.027, 6.986], [3.02, 5.166, 1.426], [2.341, 9.75, 6.625], [2.22, 11.0, 0.214], [5.265, 6.061, 8.334], [7.314, 5.42, 0.106], [6.425, 11.099, 6.91], [7.03, 4.288, 3.605], [10.906, 9.041, 9.297], [9.265, 2.716, 9.864], [4.573, 7.08, 4.512], [10.647, 7.879, 5.914], [4.989, 9.787, 10.029], [0.327, 7.189, 2.455], [10.636, 4.097, 7.154]], "O": [[7.58, 1.477, 6.089], [8.709, 7.937, 5.994], [4.539, 6.282, 6.53], [3.356, 6.732, 0.273], [7.795, 7.082, 0.724], [7.935, 3.598, 10.831], [0.476, 11.053, 1.926], [2.162, 10.717, 4.771], [5.239, 10.296, 8.186], [2.866, 6.152, 4.736], [4.657, 7.981, 9.23], [10.057, 2.644, 6.052], [2.774, 0.394, 7.278], [7.911, 10.248, 7.515], [9.56, 1.07, 10.588], [3.898, 3.734, 2.214], [9.858, 9.254, 4.396], [11.071, 6.938, 4.242], [0.395, 4.951, 8.796], [1.898, 8.988, 8.409], [10.601, 6.031, 1.187], [10.769, 0.853, 3.985], [10.692, 3.718, 10.866], [8.749, 10.701, 1.433], [2.926, 11.04, 1.999], [3.167, 9.166, 10.989], [5.436, 1.687, 7.562], [5.603, 4.232, 8.17], [1.856, 8.203, 2.228], [8.076, 5.739, 3.99], [7.252, 4.163, 5.833], [3.926, 0.177, 10.373], [6.904, 6.633, 7.772], [5.799, 5.726, 10.314], [1.667, 1.615, 10.816], [4.244, 6.476, 2.528], [8.509, 2.902, 3.581], [6.406, 7.419, 5.049], [1.595, 5.483, 2.433], [5.545, 8.972, 0.707], [2.079, 4.458, 10.973], [2.646, 2.972, 8.433], [8.375, 11.133, 4.037], [7.443, 8.81, 2.771], [4.435, 8.687, 3.586], [10.44, 7.89, 7.905], [1.144, 4.23, 6.322], [0.542, 9.402, 6.127], [6.142, 10.231, 5.365], [10.42, 10.601, 8.474], [3.559, 8.619, 5.999], [3.1, 5.952, 8.473], [5.827, 2.577, 3.756], [6.783, 4.673, 1.781], [4.066, 1.511, 5.24], [10.318, 8.613, 1.975], [0.826, 10.059, 10.66], [10.985, 2.55, 8.632], [9.806, 5.641, 6.413], [7.863, 1.575, 8.774], [5.285, 4.969, 4.22], [1.189, 6.873, 6.574], [8.794, 3.868, 8.196], [6.895, 10.228, 10.299], [0.679, 7.304, 10.238], [3.601, 3.772, 5.976], [9.271, 9.105, 10.316], [8.999, 5.854, 10.045], [2.307, 2.311, 3.591]]}}, "run_times": ["melt and quench on the learned potential PET-MAD-S 1.6 (with VASP's single points, to correct its pressure), 6 runs (98 atoms): 4,657 to 8,881 s each on 4 vCPUs (AMD EPYC).", "r²SCAN+rVV10 relaxation in VASP, 6 runs (98 atoms): 535 to 3,553 s each on 16 vCPUs (AMD EPYC).", "r²SCAN response to a field in VASP, 4 runs (98 atoms): 2,822 to 4,030 s each on 16 vCPUs (AMD EPYC).", "r²SCAN response to a field in VASP (again, by damped steps, as the Born charges had missed their sum rule), 2 runs (98 atoms): 5,031 to 7,623 s each on 16 vCPUs (AMD EPYC).", "r²SCAN+rVV10 force constants in VASP, 4 runs (98 atoms): 770 to 1,089 s each on 16 vCPUs (AMD EPYC).", "r²SCAN+rVV10 elastic constants in VASP, 6 runs (98 atoms): 1,059 to 2,060 s each on 16 vCPUs (AMD EPYC).", "HSE06 levels in VASP, 4 runs (98 atoms): 276 to 355 s each on 16 vCPUs (AMD EPYC).", "r²SCAN optical spectrum in VASP, 4 runs (98 atoms): 828 to 1,085 s each on 16 vCPUs (AMD EPYC)."]}